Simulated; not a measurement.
{"formula": "Y2Pd3Sn5", "space_group": "Cmc2_1", "property": "Bader charges", "method": {"name": "r²SCAN, with Bader's analysis of the density", "program": "our DFT code", "known_error": "In our tests on over 100 crystals, our DFT code's and VASP's mean charges of an element differed by 0.01 e in the median, and by about 0.3 e at most, in perchlorates, where our DFT code's match a calculation with all the electrons."}, "notes": ["Sites are numbered by element in the order of the structure's list, and are given only where an element's atoms differ by 0.05 e or more.", "A Bader charge is not an oxidation state: in a salt it's usually smaller, and in an alloy it also counts how the atoms share the space.", "Our own script averages the atoms' charges, and gives any maximum of the density on a bond between two like atoms of a non-metal or metalloid to those atoms.", "Electrons between the atoms, as in an electride, count as an atom's unless the density has a maximum there.", "The values leave out spin–orbit coupling."], "values": {"mean_charges_e": {"Y": 1.66, "Pd": -1.05, "Sn": -0.04}, "charges_of_unlike_sites_e": {"Pd1": -1.11, "Pd2": -0.89, "Pd3": -1.14, "Sn1": -0.16, "Sn2": 0.08, "Sn3": -0.1, "Sn4": 0.17, "Sn5": -0.16}, "mean_basin_volumes_Å3": {"Y": 16.6, "Pd": 22.2, "Sn": 23.9}}, "structure": {"cell": {"a": 4.495, "b": 26.439, "c": 7.387}, "sites": [["Y", "4a", 0, 0.0236, 0], ["Y", "4a", 0, 0.3272, 0.0116], ["Pd", "4a", 0, 0.105, 0.7406], ["Pd", "4a", 0, 0.2777, 0.5378], ["Pd", "4a", 0, 0.4496, 0.7765], ["Sn", "4a", 0, 0.0965, 0.3706], ["Sn", "4a", 0, 0.2036, 0.8164], ["Sn", "4a", 0, 0.212, 0.2403], ["Sn", "4a", 0, 0.3814, 0.4908], ["Sn", "4a", 0, 0.4523, 0.1613]], "relaxed_in": "r²SCAN", "starting_structure": "a calculated one from the Alexandria database"}, "ground_state": {"method": "r²SCAN", "program": "our DFT code", "energy_above_hull_meV_per_atom": 10, "magnetic_order": "none"}, "run_times": {"this_property": ["Our DFT code, r²SCAN single point with Bader charges (20 atoms, 288 k-points): 78 s on 16 vCPUs (Intel Xeon)."]}}